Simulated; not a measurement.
{"formula": "NbP", "space_group": "I4_1md", "property": "dilute substitutional solute", "of": {"solute": "Ni"}, "method": {"name": "r²SCAN supercell, relaxed in a fixed cell and corrected for its strain", "program": "dft", "known_error": "In pure non-magnetic metals, plain r²SCAN missed 22 measured heats of solution by 0.13 eV on average and up to 0.5, 32 changes of volume by 0.6 Å³ and up to 3.8, with transition metals' the worst, and 18 bindings with a vacancy by 0.07 eV and up to 0.2, and all three heats at saturation were 0.3 to 0.7 eV too high; no compound was checked."}, "notes": ["One atom of Ni took the place of one of Nb or P in a supercell of 48 atoms that repeats every 9.4 Å, and the atoms were relaxed in the fixed cell. Each of two unlike sites was calculated.", "No site between the atoms was calculated. Each relaxation kept its starting symmetry, so a lower form with less would have been missed. Zero-point motion and the entropy of vibrations are left out."], "caution": "Some of these results are doubtful; see the notes after them.", "structure": {"cell": {"a": 3.34, "c": 11.449}, "sites": [["Nb", "4a", 0, 0, 0], ["P", "4a", 0, 0, 0.4171]], "relaxed_in": "r²SCAN", "starting_structure": "a calculated one from the Materials Project"}, "values": {"replaces": "Nb", "heat_of_solution_from_its_element_eV": 1.46, "chemical_potential_of_the_replaced_atom_for_that_heat_from_its_element_eV": -2.11, "heat_of_solution_at_saturation_eV": 2.4, "change_of_volume_Å3_per_solute_atom": -3.5}, "ground_state": {"method": "r²SCAN", "program": "dft", "energy_above_hull_meV_per_atom": 0, "magnetic_order": "none"}, "notes_on_the_results": {"notes": ["Its heat of solution on Nb is 1.46 eV, counted from ferromagnetic fcc Ni (space group Fm-3m). That is for the growth of the host that favours the solute most, with a chemical potential, counted from the element at 0 K, of −2.11 eV for Nb, in equilibrium with solid NbP₂ from the Materials Project. It would be 2.61 eV on P, in the growth that favours each. At saturation the heat on Nb is 2.40 eV, with chemical potentials, counted from the elements at 0 K, of −0.53 eV for Ni and −1.70 eV for Nb, in equilibrium with solid NbNiP₂ (structure by analogy). The higher that is, the less dissolves.", "Relaxing moves the nearest atoms: 6 P by 0.03 Å inwards on average. By the cell's stress and the host's bulk modulus, each atom of Ni would shrink the crystal by 3.5 Å³, or 22% of a mean atom's volume. The Ni has next to no moment.", "Only the neutral solute was calculated. The host's bands only touch or overlap slightly, so the real crystal may have a gap, and a charged solute may then cost less.", "The remaining notes are on the crystal's structure and ground state.", "The ground state's bands, in r²SCAN, touch or overlap only slightly, and that functional can close a real gap."]}, "run_times": {"this_property": ["Choice of a supercell: 3 s on 16 vCPUs (AMD EPYC).", "r²SCAN single point, 7 runs: from 11 s (4 atoms, 2,304 k-points) to 2.5 min (48 atoms, 192 k-points) on 16 vCPUs (AMD EPYC), summing to 7.0 min.", "r²SCAN relaxation in a fixed cell, 4 runs (48 atoms, 3×3×3 k-mesh): from 28 s (4 steps) to 47 s (6 steps) on 16 vCPUs (AMD EPYC), summing to 2.4 min.", "Together these used 2.5 vCPU-hours.", "Its runs, timed or not, include those on the perfect crystal, but not any shared ones behind its elements' energies and its competing phases."]}}